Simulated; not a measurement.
{"material": "amorphous Si₁₆As₅Te₅₆Se₂₃", "family": "selector and phase-change alloys", "design": {"base": "Te", "second": "Se", "second_percent": 23, "third": "As", "third_percent": 5, "fourth": "Si", "fourth_percent": 16}, "nominal_atomic_percent": {"As": 5.0, "Se": 23.0, "Si": 16.0, "Te": 56.0}, "method": "One cell of this glass, which learned potentials quenched from the melt and DFT then relaxed. One cell's values scatter about the glass's. The melts were cooled under a load, which was chosen to bring six trial glasses near their measured densities. So fast a quench leaves more disorder than a real glass has, and the composition may really crystallise or unmix. VASP then calculated the cells in r²SCAN+rVV10 at one k-point, without spin. A cell counts as relaxed if no force is over 0.15 eV/Å. A learned potential proposes how the ions follow a strain or a field, and directions in which it slides are pinned. That can leave one cell's modulus a fifth too high. The moduli are Voigt's averages, an upper bound. Neighbours are counted within 0.4 Å of the sum of their covalent radii but not across four-membered rings, and their means are over the atoms. The mean bond length averages each kind of bond's median. The formation energy is from the elements' crystals and molecules, whose runs had their own cutoff and k-meshes, with no correction. The electrons' responses are plain r²SCAN's. The spectrum is of independent electrons on a finer mesh, with the empty bands raised by HSE06's shift. Tauc's line is fitted where α is 100,000 to 400,000 per cm. The index is at 1550 nm, from that spectrum alone. The index leaves out the defects' absorption, below the Tauc gap or under 0.25 eV in r²SCAN. A nearly gapless cell's index can be a fifth from the others'.", "check_against_measurements": {"summary": "Against measurements on chalcogenide films and glasses, this method's mean error, and its root-mean-square error in a change, were: density 3% low and 4% (32 cases, and 1 with no value); Young's modulus 14% low and 20% (32 cases); index 7% high and 11% (18 cases); dielectric constant κ 4% high and 24% (8 cases, and 2 with no value); Tauc gap 22% low and 29% (27 cases). Over amorphous materials of all sorts, they were 1% high and 2% for 50 bond lengths, and 1% high and 13% for 53 coordination numbers. Between like materials the Tauc gap did no better than predicting no change. There were too few cases to judge dielectric constant κ. No formation energy or thermal conductivity was compared.", "properties": {"density": {"bar": "met", "least_change_taken_as_resolved": "10%"}, "Young's modulus": {"bar": "missed, with an error in a change of 20%, against a bar of 13% and 44% for predicting no change", "least_change_taken_as_resolved": "22%"}, "refractive index": {"bar": "missed, with an error in a change of 11%, against a bar of 3.5% and 22% for predicting no change", "least_change_taken_as_resolved": "13%"}, "mean bond length": {"bar": "missed, with an error in a change of 2.7% among films, against a bar of 2% and 22% for predicting no change", "least_change_taken_as_resolved": "4%"}, "mean coordination number": {"bar": "missed, with an error in a change of 13% (15% among films), against a bar of 10% and 69% for predicting no change", "least_change_taken_as_resolved": "17%"}}, "failed": {"Tauc gap, between like materials": "an error in a change of 29%, against a bar of 9% and 24% for predicting no change"}}, "atoms_in_the_cell": {"As": 6, "Se": 23, "Si": 16, "Te": 57}, "density_g_per_cm3": 4.693, "youngs_modulus_gpa": 14.005, "mean_coordination": 2.471, "mean_bond_length_angstrom": 2.569, "formation_energy_ev_per_atom": -0.044, "bulk_modulus_gpa": 10.77, "shear_modulus_gpa": 5.457, "failures": [], "structure_from_the_learned_potential": {"cubic_cell_side_angstrom": 15.31, "positions_angstrom": {"As": [[12.213, 2.575, 1.19], [9.218, 12.453, 11.476], [13.602, 9.78, 4.294], [0.872, 7.786, 11.438], [10.077, 15.069, 1.994], [12.839, 1.695, 12.959]], "Se": [[11.27, 2.526, 4.572], [1.606, 12.148, 10.058], [4.183, 13.83, 8.016], [4.976, 10.298, 14.236], [13.794, 1.447, 7.124], [3.848, 2.617, 4.145], [8.363, 10.98, 13.201], [1.058, 13.948, 6.492], [4.306, 14.599, 4.348], [13.664, 13.225, 11.812], [5.871, 13.714, 14.337], [12.906, 13.937, 5.103], [10.762, 11.46, 6.241], [11.611, 14.293, 8.694], [12.117, 3.6, 14.334], [1.884, 2.912, 7.484], [5.524, 12.311, 11.011], [6.364, 7.5, 6.192], [13.983, 11.787, 8.22], [1.409, 6.617, 8.374], [4.442, 5.335, 1.715], [9.22, 14.756, 5.297], [3.221, 11.354, 5.056]], "Si": [[7.495, 11.746, 9.982], [3.222, 13.458, 5.976], [1.969, 13.903, 8.598], [6.2, 9.423, 7.465], [2.66, 5.063, 7.218], [12.63, 12.622, 9.874], [5.385, 3.546, 2.777], [6.248, 11.823, 13.101], [3.472, 7.343, 9.164], [4.165, 12.543, 3.361], [13.465, 2.67, 5.212], [10.713, 13.208, 4.735], [14.931, 3.316, 7.854], [12.362, 12.871, 7.031], [0.534, 13.762, 11.298], [4.97, 12.088, 0.345]], "Te": [[0.064, 9.767, 2.358], [9.895, 14.401, 14.772], [7.188, 0.916, 9.581], [14.39, 3.76, 10.24], [4.509, 1.575, 12.35], [6.046, 2.515, 6.032], [10.658, 1.231, 11.568], [12.792, 6.447, 9.336], [12.011, 8.677, 7.641], [14.721, 3.308, 1.559], [3.431, 7.58, 11.691], [15.189, 1.657, 3.686], [6.973, 11.349, 6.005], [3.803, 9.659, 8.182], [8.921, 4.898, 9.526], [2.582, 5.381, 4.689], [10.787, 6.487, 0.093], [13.173, 7.625, 1.078], [6.702, 3.065, 11.405], [6.507, 8.95, 4.019], [13.126, 15.169, 14.879], [6.29, 1.972, 1.005], [8.498, 2.289, 7.625], [7.73, 0.41, 3.03], [14.071, 4.978, 6.114], [6.774, 6.707, 1.241], [9.555, 8.335, 3.882], [3.496, 4.115, 14.422], [0.502, 0.718, 14.83], [13.289, 8.721, 13.408], [2.4, 3.326, 11.943], [10.992, 10.795, 10.487], [7.914, 13.188, 8.01], [0.566, 9.688, 13.212], [9.621, 7.715, 6.728], [1.782, 13.921, 13.461], [12.413, 7.4, 3.815], [7.494, 6.958, 12.504], [9.166, 8.579, 0.818], [10.302, 12.443, 2.394], [1.639, 6.124, 15.118], [12.126, 10.944, 14.711], [2.714, 12.579, 1.303], [0.969, 0.486, 9.887], [7.708, 9.256, 9.489], [10.035, 6.689, 11.432], [15.271, 8.842, 6.103], [10.929, 4.382, 2.697], [4.866, 5.367, 8.427], [2.19, 8.148, 4.616], [6.403, 11.837, 2.41], [8.714, 1.291, 13.495], [7.18, 4.403, 4.356], [14.34, 11.81, 0.702], [11.284, 4.578, 8.015], [7.571, 5.003, 14.471], [0.078, 5.658, 12.931]]}}, "structure_relaxed_by_dft": {"cubic_cell_side_angstrom": 15.233, "positions_angstrom": {"As": [[12.241, 2.609, 1.169], [8.94, 12.441, 11.468], [13.612, 9.691, 4.121], [0.974, 7.929, 11.421], [9.997, 14.938, 1.96], [12.762, 1.681, 12.93]], "Se": [[11.131, 2.53, 4.569], [1.517, 12.082, 10.077], [4.025, 13.865, 8.088], [4.594, 10.366, 14.187], [13.722, 1.394, 7.032], [3.997, 2.616, 4.336], [8.072, 10.873, 13.12], [0.95, 13.753, 6.463], [4.372, 14.592, 4.523], [13.543, 13.072, 11.925], [5.731, 13.712, 14.14], [12.74, 13.827, 5.205], [10.544, 11.36, 6.295], [11.467, 14.169, 8.788], [11.795, 3.519, 14.225], [1.902, 2.909, 7.714], [5.285, 12.092, 10.859], [6.292, 7.398, 6.08], [13.78, 11.611, 8.317], [1.477, 6.608, 8.465], [4.379, 5.266, 1.72], [9.025, 14.616, 5.241], [3.176, 11.33, 5.004]], "Si": [[7.326, 11.66, 9.879], [3.162, 13.396, 6.028], [1.794, 13.831, 8.593], [6.175, 9.345, 7.32], [2.696, 5.035, 7.289], [12.481, 12.518, 9.991], [5.394, 3.525, 2.825], [5.978, 11.746, 12.983], [3.553, 7.364, 9.164], [4.124, 12.624, 3.395], [13.34, 2.603, 5.106], [10.579, 13.085, 4.764], [14.844, 3.279, 7.715], [12.171, 12.737, 7.117], [0.435, 13.667, 11.322], [4.756, 12.205, 0.309]], "Te": [[0.26, 9.589, 2.289], [9.9, 14.186, 14.676], [7.253, 0.964, 9.4], [13.817, 3.746, 9.987], [4.539, 1.49, 12.04], [6.428, 2.603, 6.046], [10.613, 1.065, 11.536], [13.026, 6.7, 9.333], [11.947, 8.771, 7.592], [14.739, 3.428, 1.571], [3.552, 7.685, 11.674], [14.957, 1.506, 3.524], [6.943, 11.235, 5.819], [3.797, 9.644, 8.094], [9.151, 4.733, 9.686], [2.707, 5.371, 4.771], [10.692, 6.39, 0.073], [13.141, 7.523, 0.86], [6.855, 3.01, 11.423], [6.607, 8.797, 3.895], [13.184, 15.158, 14.875], [6.256, 1.962, 1.022], [8.889, 2.242, 7.581], [7.563, 0.227, 2.966], [14.102, 4.923, 5.908], [6.641, 6.662, 1.251], [9.578, 8.119, 3.785], [3.602, 4.071, 14.217], [0.567, 0.948, 14.687], [13.318, 8.91, 13.095], [2.524, 3.388, 11.723], [10.803, 10.76, 10.697], [7.621, 13.165, 7.893], [0.74, 9.685, 13.354], [9.983, 7.084, 6.692], [1.828, 14.01, 13.363], [12.499, 7.281, 3.612], [7.521, 7.07, 12.481], [9.167, 8.533, 0.92], [10.253, 12.343, 2.394], [1.649, 5.992, 14.917], [12.126, 10.893, 14.714], [2.632, 12.957, 1.393], [0.674, 0.452, 9.861], [7.713, 9.205, 9.305], [10.056, 6.776, 11.481], [15.108, 8.752, 6.076], [10.798, 4.353, 2.59], [4.942, 5.339, 8.483], [2.197, 8.133, 4.672], [6.257, 11.823, 2.302], [8.612, 1.13, 13.412], [7.29, 4.521, 4.2], [14.403, 11.705, 0.71], [11.463, 4.782, 8.034], [7.486, 4.991, 14.322], [0.176, 5.632, 12.658]]}}, "run_times": ["melt and quench on a learned NEP in LAMMPS, and an anneal on PET-MAD-S 1.6, 6 runs (98 to 102 atoms): 902 to 1,329 s each on 4 vCPUs (AMD EPYC).", "r²SCAN+rVV10 relaxation in VASP, 6 runs (98 to 102 atoms): 1,096 to 2,073 s each on 16 vCPUs (AMD EPYC).", "r²SCAN response to a field in VASP, with no result: 65 s on 16 vCPUs (Intel Xeon).", "r²SCAN+rVV10 elastic constants in VASP, 6 runs (98 to 102 atoms): 1,101 to 1,638 s each on 16 vCPUs (AMD EPYC, Intel Xeon).", "HSE06 levels in VASP, 4 runs (98 to 102 atoms): 207 to 236 s each on 16 vCPUs (AMD EPYC, Intel Xeon).", "r²SCAN optical spectrum in VASP, 4 runs (98 to 102 atoms): 561 to 854 s each on 16 vCPUs (AMD EPYC, Intel Xeon).", "r²SCAN response to a field in VASP, 3 runs (98 to 102 atoms): 2,673 to 5,907 s each on 16 vCPUs (AMD EPYC, Intel Xeon).", "r²SCAN+rVV10 force constants in VASP (98 atoms): 735 s on 16 vCPUs (AMD EPYC)."]}